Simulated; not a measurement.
{"formula": "La6Au2In", "space_group": "Immm", "property": "orbital make-up of the electronic states", "method": {"name": "r²SCAN, with Löwdin's projections of the states", "program": "our DFT code", "known_error": "In our tests on 61 crystals, our DFT code and VASP agreed within 0.05 eV on a centre and 1 point on a share nine times in ten, but another choice of orbitals often changes a share by 10 to 60% of itself, and typically moves a centre by 0.1 eV, or by 0.3 for an early metal's d and 0.7 for a metal's p."}, "notes": ["Our DFT code projects the states on free atoms' orbitals, made orthogonal by Löwdin's method, and our own script averages over energy, so counts and shares are approximate.", "A shell's centre is the mean energy of the middle 80% of its filled states, over all its element's atoms, and its marks are the means around their 10% and 90% points. Its count includes its share of the bonds, so a formally empty shell has one too.", "Energies are from the Fermi level, and states are counted down to −12 eV, or −17 for La 5d, In 5s and In 5p. A shell may have gaps between its marks, so its centre is a mean and needn't be a level. Weight in a distant band can pull a mark far out, and the centre too.", "Densities of states are of both spins, and are converged to about 5%, except beside narrow peaks and in dips. Those at the Fermi level are averaged over about 0.1 eV, so beside a steep edge they take in its tail.", "The rest of the states lies in shells that aren't named, such as most elements' outer s, or in no orbital, as between the atoms. Most metals' empty p shells aren't projected on, so their neighbours' counts and shares take in part of that weight.", "The d shell of La is wide enough to take in part of the neighbours' states, so its weight in the filled states and at the Fermi level can be too high.", "The f shell of La is empty in the free atom, so its count is mixed in from other states, and its weight in the filled states and at the Fermi level depends much on the projection.", "These states are calculated without spin–orbit coupling, which would split Au 5d and In 5p."], "values": {"filled_shells": {"La 5d": {"electrons_per_atom": 2.2, "centre_eV": -1.39, "lower_mark_eV": -4.9, "upper_mark_eV": -0.2}, "La 4f": {"electrons_per_atom": 0.1, "centre_eV": -1.31, "lower_mark_eV": -5.1, "upper_mark_eV": -0.1}, "Au 5d": {"electrons_per_atom": 9.5, "centre_eV": -5.13, "lower_mark_eV": -5.7, "upper_mark_eV": -4.7}, "In 5s": {"electrons_per_atom": 1.2, "centre_eV": -5.36, "lower_mark_eV": -6.0, "upper_mark_eV": -3.7}, "In 5p": {"electrons_per_atom": 2.3, "centre_eV": -1.38, "lower_mark_eV": -2.3, "upper_mark_eV": -0.4}}, "states_at_the_fermi_level_per_eV_per_atom": 1.24, "mean_states_per_eV_per_atom_in_ranges_from_the_fermi_level": {"−1.5 to 0 eV": 0.92, "−0.3 to 0 eV": 1.07, "0 to 0.3 eV": 1.32, "0 to 1.5 eV": 1.67}, "shares_at_the_fermi_level_percent": {"La 5d": 71, "La 4f": 8, "In 5p": 5, "Au 5d": 2, "the rest": 15}, "states_at_the_fermi_level_per_eV_per_atom_of_its_element": {"La 5d": 1.31, "La 4f": 0.14, "Au 5d": 0.093, "In 5s": 0.033, "In 5p": 0.54}}, "structure": {"cell": {"a": 9.791, "b": 10.659, "c": 11.331}, "sites": [["La", "8l", 0, 0.3086, 0.2365], ["La", "8m", 0.1953, 0, 0.1685], ["La", "8n", 0.2882, 0.321, 0], ["Au", "4g", 0, 0.1663, 0], ["Au", "4i", 0, 0, 0.3705], ["In", "2b", 0, 0.5, 0.5], ["In", "2d", 0.5, 0, 0.5]], "relaxed_in": "r²SCAN", "starting_structure": "a calculated one from the Alexandria database"}, "ground_state": {"method": "r²SCAN", "program": "our DFT code", "energy_above_hull_meV_per_atom": 55, "magnetic_order": "none"}, "notes_on_the_results": {"notes": ["Within 1.5 eV of the Fermi level the density of states, per eV and atom and averaged over about 0.1 eV, is highest (3.19) at the upper end of that range. Within 1.5 eV of the Fermi level it is lowest (0.67) at −1.40 eV."]}, "run_times": {"this_property": ["Our DFT code, r²SCAN single point with density of states (18 atoms, 5×5×5 k-mesh, 9×9×9 k-mesh for the density of states): 3.1 min on 16 vCPUs (Intel Xeon)."]}}